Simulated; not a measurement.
{"formula": "KNaAgP", "space_group": "P2_1/m", "property": "refractive index and optical absorption", "method": {"name": "r²SCAN+rVV10 by independent particles, moved to HSE06's gap, without excitons, local fields, phonons or spin–orbit coupling", "program": "dft", "known_error": "In our tests on 54 crystals with direct gaps over 1.2 eV, it missed the refractive index measured below the gap by 3% on average, while Abbe numbers were about a quarter too high, and absorption near the edge was often only half the measured."}, "notes": ["The onsets share the error of HSE06's gap. In our tests on 80 compounds of Cu or Ag, HSE06 missed the measured gap by 0.35 eV on average, and was usually too narrow.", "The remaining notes are on the crystal's structure and ground state.", "The gap in r²SCAN+rVV10 is typically 20 to 30% too narrow, by our tests."], "caution": "Some of these results are doubtful; see the notes after them.", "values": {"refractive_index_at_long_wavelengths": 2.68, "electronic_permittivity": 7.23, "refractive_index_at_589_nm": 3.55, "refractive_index_at_589_nm_by_polarisation": {"at 37° from c": 2.78, "at 50° from a": 3.31, "along b": 4.56}, "birefringence_at_long_wavelengths": 0.609, "birefringence_at_589_nm": 1.777, "abbe_number": null, "onset_of_direct_absorption_at_1_per_μm_eV": 1.97, "onset_above_band_gap_eV": 0.48, "onset_of_direct_absorption_at_10_per_μm_eV": 2.05, "direct_absorption_at_589_nm_per_μm": 13, "efficiency_of_an_ideal_solar_cell_0.5_μm_thick_by_direct_absorption_percent": 16.4}, "structure": {"cell": {"a": 5.727, "b": 5.63, "c": 6.209, "beta": 102.64}, "sites": [["K", "2e", 0.4521, 0.25, 0.811], ["Na", "2e", 0.8189, 0.25, 0.4879], ["Ag", "2a", 0, 0, 0], ["P", "2e", 0.2415, 0.25, 0.2858]], "relaxed_in": "r²SCAN+rVV10", "starting_structure": "a calculated one from the Open Quantum Materials Database"}, "ground_state": {"method": "r²SCAN+rVV10", "program": "dft", "energy_above_hull_meV_per_atom": 18, "magnetic_order": "none"}, "notes_on_the_results": {"notes": ["Every transition is moved up by 0.41 eV, which makes the least direct gap 1.97 eV, as in HSE06. The band gap in HSE06 is 1.50 eV, and without phonons nothing is absorbed between the two.", "The transition across r²SCAN+rVV10's least direct gap, at Γ, is weak: its Kane energy 2|p|²/m is 0.38 eV, as a mean over polarisations. The first transition at that point whose mean Kane energy is 1 eV or more lies 0.06 eV higher. But absorption is strong just above that gap, so the transition across the least direct gap doesn't describe the edge.", "Some polarisation reaches 1 per μm at 1.97 eV, and at 2.42 eV all of them do, a spread of 0.45 eV. The first polarisation lies along b and the last at 28° from a, 90° apart.", "Up to 9 eV, the mean ε₂, smoothed by 0.1 eV, has peaks of 7.1 at 2.6 eV and 11 at 3.7 eV.", "Light of 589 nm lies above the direct gap, so the index there is the real part of a complex one, which we haven't tested and which can change fast with the wavelength. The mean index rises by 0.1279 from 656 to 486 nm, for an Abbe number of 19.8, which doesn't count, since the crystal absorbs at or near those wavelengths.", "The mean indices, the absorption, its onsets and the efficiency are from n and k averaged over the three principal polarisations, whose permittivities are the eigenvalues of the complex tensor. The electronic permittivity is the mean of those eigenvalues in the static limit, and so needn't be the mean index squared. At 589 nm the three polarisations have indices of 2.78, 3.30 and 4.56, and coefficients 4πk/λ of 1.4, 0.41 and 38 per μm. The onsets that are given for single polarisations are for linear ones, which needn't be these. Where the polarisations differ much, a real film or powder can be far from their mean, depending on its grains' size and orientation.", "Sunlight (AM1.5G) offers 29.1 mA/cm² above the band gap of 1.50 eV, of which a film 500 nm thick on a mirror, with no reflection at its front, absorbs 15.1 by direct transitions. With only the radiative loss of a perfect absorber with that gap, a film's efficiency would be 16.4%. With so indirect a gap a real film also absorbs with a phonon's help, as silicon does, and could be far more efficient."]}, "run_times": {"this_property": ["HSE06 single point with band energies (8 atoms, 80 k-points, bands at 5 k-points): 18 s on 16 vCPUs (Intel Xeon).", "r²SCAN+rVV10 single point with independent-particle optics (8 atoms, 90 k-points, 79 bands, k·p interpolation between the k-points): 40 s on 4 vCPUs (Intel Xeon).", "r²SCAN+rVV10 single point with independent-particle optics (8 atoms, 90 k-points, 1 k-point for the optics, 15 empty bands): 22 s on 4 vCPUs (Intel Xeon).", "Together these used 8.9 vCPU-minutes."]}}